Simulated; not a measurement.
{"formula": "Ti5Ge2.25Ga0.75", "space_group": "P6_3/mcm", "property": "random alloy", "of": {"alloy": "Ti5(Ge1-xGax)3", "x": 0.25}, "method": {"name": "r²SCAN on a special quasirandom cell of 64 atoms, at 0 K and without the entropy of mixing", "program": "The DFT code, and icet 4.0 for the arrangement", "known_error": "We have no test on such alloys, and in our tests on eight alloys of two metals, the mixing energy missed the measured or fitted one by 17 meV per atom on average, and by 48 in Cu–Au."}, "notes": ["In our tests on metals, r²SCAN made strong magnets' moments 14% too large on average, and gave moments to many that have no magnetic order, which can also shift a mixing energy.", "The distances are means over each shared site's 11 nearest atoms."], "caution": "Some of these results are doubtful; see the notes after them.", "structure": {"cell": {"a": 7.553, "c": 5.217}, "sites": [["Ti", "4d", "1/3", "2/3", 0], ["Ti", "6g", 0.2482, 0, 0.25], [{"Ge": 0.75, "Ga": 0.25}, "6g", 0.6102, 0, 0.25]], "relaxed_in": "r²SCAN", "starting_structure": "one between the relaxed Ti5Ge3 and Ti5Ga3, both begun in the structure of Ti5Ge3, which is a measured one from the Crystallography Open Database"}, "values": {"mixing_energy_meV_per_atom": -6.9, "interaction_parameter_eV_per_shared_site": -0.098, "formation_energy_eV_per_atom": -0.69, "net_spin_moment_μB_per_atom": 0.01, "mean_sizes_of_spin_moments_in_atomic_spheres_μB": {"Ti": 0.07}, "density_g_per_cm3": 5.86, "volume_Å3_per_atom": 16.11, "volume_above_vegards_law_percent": -0.1, "mean_nearest_neighbour_distances_Å": {"Ti–Ge": 2.69, "Ti–Ga": 2.7, "Ge–Ge": 3.11, "Ge–Ga": 3.07, "Ga–Ga": 3.06}}, "ground_state": {"method": "r²SCAN", "program": "dft", "energy_above_hull_meV_per_atom": 0}, "notes_on_the_results": {"notes": ["Those differ slightly, which adds to the error of any difference between the runs, and can by itself fail a check.", "Among measured and predicted phases the hull is of Ti5Ge3 (P6_3/mcm) and Ti5Ga3 (I4/mcm), and lies 7 meV per atom below the end members in this structure, from which the mixing energy is taken.", "The mixing energy takes the end members on the cell's own k-points, and would be −6.8 meV per atom with them on their usual meshes. In our tests on small cells of metals, the k-points left errors of up to 4 meV per atom in the mixing energy.", "The cell's spins were started in the ferromagnetic order that was found for Ti5Ga3. No other start was tried, so a lower state may exist, and a real alloy's spins may be disordered. The mixing energy is taken from each end member's own lowest state, which for Ti5Ge3 has no moments.", "Of its spins, 1 of the 5 on Ti ended against the net moment, and 1 of the 5 on Ti had turned over.", "The structure is the supercell's average, in Ti5Ge3's symmetry, and the atoms lie up to 0.04 Å from its sites. A learned potential took the relaxation's first steps, and DFT finished it.", "The formation energy is relative to ω-Ti (lower in r²SCAN than its usual form), diamond Ge and α-Ga."]}, "run_times": {"this_property": ["r²SCAN single point, 10 runs (16 atoms): from 8 s (175 k-points, light settings) to 38 s (175 k-points, spin-polarised, light settings) on 4 vCPUs (AMD EPYC), summing to 3.4 min.", "r²SCAN single point, 3 runs (spin-polarised, light settings): from 9 s (16 atoms, 175 k-points) to 50 s (32 atoms, 100 k-points) on 16 vCPUs (AMD EPYC), summing to 96 s.", "r²SCAN relaxation (16 atoms, 175 k-points, 5 steps): 8 s on 16 vCPUs (AMD EPYC).", "r²SCAN single point with band energies (16 atoms, 216 k-points, bands at 104 k-points): 13 s on 16 vCPUs (AMD EPYC).", "The learned potential PET-MAD, first guess at the structure, which DFT may not use (16 atoms): 7 s on 4 vCPUs (AMD EPYC).", "r²SCAN single point, 5 runs (16 atoms): from 23 s (175 k-points, light settings) to 1.7 min (175 k-points, spin-polarised, light settings) on 4 vCPUs (Intel Xeon), summing to 3.7 min.", "r²SCAN single point, 14 runs: from 10 s (16 atoms, 252 k-points, spin-polarised, light settings) to 30 min (64 atoms, 112 k-points, spin-polarised) on 16 vCPUs, summing to 49 min.", "r²SCAN relaxation, 5 runs (spin-polarised): from 24 s (16 atoms, 175 k-points, 4 steps) to 38 min (64 atoms, 48 k-points, 4 steps) on 16 vCPUs (Intel Xeon), summing to 75 min.", "r²SCAN single point, 4 runs (spin-polarised, light settings): from 48 s (16 atoms, 175 k-points) to 3.8 min (32 atoms, 144 k-points) on 16 vCPUs (Intel Xeon), summing to 10 min.", "r²SCAN single point (16 atoms, 175 k-points, spin-polarised, light settings): 3.5 min on 4 vCPUs (Intel Xeon).", "r²SCAN single point with band energies (16 atoms, 480 k-points, bands at 104 k-points, spin-polarised): 37 s on 16 vCPUs (Intel Xeon).", "The learned potential PET-OMat, relaxations of the shaken end members, with the choice of their supercell (64 atoms): 15 s on 4 vCPUs (AMD EPYC).", "icet and the learned potential PET-OMat, search for a special quasirandom structure, and its relaxation to start DFT from (64 atoms): 15 s on 4 vCPUs (AMD EPYC).", "Together these used 37 vCPU-hours.", "Its runs, timed or not, include those on its pure end members."]}}